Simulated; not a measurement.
{"what": "Modifying a surface, as before an etch: added H, on bare Mo(211)", "coverage": "1 H atom in the cell, which is 1.0 per nm², or 1/8 for each (1×1) cell of the unreconstructed face", "series": "The coverage changes, through 1, 2, 4, 6, 8, 12, 16 and 24 in the cell.", "method": "Plane-wave PAW DFT in our DFT code, with a smooth cutoff centred on 570 eV, a shifted 3×4 mesh, a dipole correction, and Gaussian smearing of 0.2 eV, extrapolated to zero. Slabs and gases were relaxed in r²SCAN+rVV10. RPBE and rev-vdW-DF2 are single points on the r²SCAN+rVV10 structures and lattice, and of those only rev-vdW-DF2 has dispersion. The cell keeps the untreated lattice, so a modified layer can be strained. Energies have no zero-point, thermal or spin–orbit terms, and none is a barrier. Each slab's energy had a search for lower electronic states, spin-polarised ones included. Each gas is the lowest of a few shapes, in each functional's own lowest spin, which needn't be the measured ground state.", "starting_surface": "Mo₆₄, over 96.8 Å². The slab was cut from the bulk crystal, with 8 atomic layers. The lowest 3 are held at the bulk's places.", "search": "Basin hopping with short anneals, on the learned potentials PET-MAD-XS and PET-MAD-S (1.6), which have no spin, tried 6,217 structures, with the added atoms on the surface, in its bonds and beneath it. The lowest structures with other added elements were also tried here, first on a learned potential. The surface's own atoms could move, but none was added or lost. A structure didn't count if a molecule had come off (but for a hydride that hydrogen bonds hold), if two like added atoms had bonded, if one lay among the held atoms, or if it stood over 6 Å above the starting top. DFT calculated 5 of them and relaxed 4, with PET-MAD-S choosing the optimiser's steps. The lowest in this cell needn't be the real surface's form, nor one that it can reach.", "known_errors": "This kind's check against measurements passed for structures, and missed for energies and levels. In r²SCAN+rVV10, 25 bond lengths of adatoms on metals, Si and Ge were off by a mean 1.3% (0.03 Å), and the commonest site was right in all 30 layers, though for I on Ni(100) the lowest structure was a rebuilt one, and not the measured overlayer. It overbound H, O, Cl and I on metals by a mean 12% of the bond to the free atom (0.41 eV in 14 cases, against a mark of 8%), and by 28% in the four with a halogen. On those 14, rev-vdW-DF2 erred by 12% and RPBE by 5%. They take the lowest calculated coverage, which can be below the measured one. In r²SCAN+rVV10, eight changes of a work function, ionisation energy or electron affinity were off by a mean 38% (0.51 eV, against a mark of 25%), and 11 of 12 measured signs were right. The largest error was 87% (2.6 eV), for O on diamond, where the search found a rebuilt layer that the real surface needn't have. Against nine measured enthalpies of reactions among main-group gases, the bare electronic energies were off by a mean 2% (0.16 eV) in r²SCAN+rVV10, 8% in RPBE, 5% in rev-vdW-DF2 and 2% in HSE06. Against four of tungsten's fluorides, which also lack spin–orbit coupling, r²SCAN+rVV10 overbound by a mean 7% (0.9 eV). Removal energies haven't been checked against measurements, and aren't etch rates. They can jump by several eV between coverages, with how well the hole heals. Of about 1,600 whose remaining atoms another calculation also reached, a fifth were over 10% lower with the rest in its lowest known form. RPBE's removal energies can be far below the others'. In one test each on Si, TiN and HfO₂, relaxing the slabs in RPBE at its own volume raised them by 1, 5 and 19% (up to 0.65 eV), which closed under a fifth of that difference. A second search, twice as hard and from another seed, ended over 0.05 eV a cell above or below the first in 3 of 78 plain overlayers, and in 33 of 76 rebuilt layers. Those 33 differed by a median 3% of the mean reaction energy (0.04 eV), and four by over 10%. On the same structures and one k-point, VASP differed from our DFT code by a mean 0.7% in both 173 reaction energies (0.01 eV) and 100 removal energies (0.03 eV).", "doubts": ["Some of these results are doubtful; see the notes after them."], "lowest_structure_in_r²SCAN+rVV10": "The added atoms lie on the surface, and break none of its back bonds.", "reaction_energies_eV (negative is downhill)": [{"reaction": "1/2 H₂(g) → H(surface)", "mean_from_the_starting_surface": {"r²SCAN+rVV10": -0.87, "RPBE": -0.69, "rev-vdW-DF2": -0.77}, "methods_on_its_sign": "they agree"}, {"reaction": "H(g) → H(surface)", "mean_from_the_starting_surface": {"r²SCAN+rVV10": -3.21, "RPBE": -2.97, "rev-vdW-DF2": -3.2}, "methods_on_its_sign": "they agree"}], "taking_off_an_atom": {"about": "The energy to take one atom of the surface into the gas, alone or with ligands from within 5 Å. PET-MAD-S ranked up to 12 unlike atoms that have enough within that reach, mostly with only their own and the nearest others, and DFT relaxed what the easiest of those left behind. That had no further search, so each value is an upper bound on its reaction's energy in this cell. A lone atom was taken from a modified site. Bonds and moves are net changes, since a like atom can drop into the hole. Only these products were tried.", "from_this_surface": [{"leaves_as": "Mo(g)", "its_unpaired_electrons_in_r²SCAN+rVV10": 6, "energy_eV": {"r²SCAN+rVV10": 7.13, "RPBE": 6.66, "rev-vdW-DF2": 7.8}, "methods_on_the_sign": "they agree", "bonds_cut": {"Mo–Mo": 5, "Mo–H": 1}, "net_bonds_gained_by_the_rest": {"Mo–H": 2}, "atoms_tried": 2, "largest_move_of_the_rest_Å": 3.33, "doubts": ["Some of these results are doubtful; see the notes after them."], "notes_on_the_results": {"doubts": ["It's magnetic in r²SCAN+rVV10 (1.6 μB over all atoms) but hardly or not at all in RPBE, so that may be r²SCAN's known excess of magnetism.", "In r²SCAN+rVV10 the program warned of: unconfirmed state.", "In RPBE the program warned of: unconfirmed state.", "In rev-vdW-DF2 the program warned of: unconfirmed state."]}}], "from_the_starting_surface": [{"leaves_as": "Mo(g)", "its_unpaired_electrons_in_r²SCAN+rVV10": 6, "energy_eV": {"r²SCAN+rVV10": 7.0, "RPBE": 6.47, "rev-vdW-DF2": 7.65}, "methods_on_the_sign": "they agree", "bonds_cut": {"Mo–Mo": 5}, "atoms_tried": 3, "largest_move_of_the_rest_Å": 0.06, "doubts": ["Some of these results are doubtful; see the notes after them."], "notes_on_the_results": {"doubts": ["It's magnetic in r²SCAN+rVV10 (1.6 μB over all atoms) but hardly or not at all in RPBE, so that may be r²SCAN's known excess of magnetism.", "In r²SCAN+rVV10 the program warned of: unconfirmed state.", "In RPBE the program warned of: unconfirmed state.", "In rev-vdW-DF2 the program warned of: unconfirmed state."]}}]}, "the_modified_layer": {"about": "All in r²SCAN+rVV10, as means over each group. For the surface's own atoms, two numbers are the values before and after the modification. Bonds are judged by distance. A back bond joins two of the starting surface's atoms, other than H and terminal groups, and counts as broken once it's 25% longer or another atom has gone into it. ICOHP (more negative for a stronger covalent bond, and not a bond energy) and the bond order ICOBI come from our DFT code's own, still provisional projection, and compare only between bonds of the same elements. Bader's charges are left out where their basins are in doubt. Löwdin's depend on the projection, and show only trends.", "added_atoms": [{"atoms": "1 H, bonded to 2 Mo", "height_over_those_Å": 1.33, "Bader_charge_e": -0.49, "Löwdin_charge_e": -0.27, "H–Mo": {"length_Å": 1.895, "ICOHP_eV": -2.18, "ICOBI": 0.35}}], "lowest_and_highest_added_atom_over_the_starting_top_Å": [1.37, 1.37], "mean_distance_to_the_nearest_like_added_atom_Å": {"H": 8.89}, "the_surface's_atoms": [{"atoms": "2 Mo, bonded to 1 H of the added atoms", "rise_Å": 0.05, "Bader_charge_e": [-0.16, 0.11], "change_of_Löwdin_charge_e": 0.13, "back_bonds_an_atom": {"before": 5.0, "kept": 5.0}, "kept_back_bonds": {"to": "Mo", "length_Å": [2.645, 2.655], "ICOHP_eV": [-2.58, -2.43], "ICOBI": [0.743, 0.697]}}], "broken_back_bonds_in_the_cell": 0, "the_cell's_net_and_summed_absolute_moments_μB": {"before": [0.0, 1.5], "after": [-0.03, 1.4], "note": "1.2 of that last sum lies on the held atoms at the slab's back, and not in the modified layer."}}, "levels_eV": {"work_function_before_and_after": {"r²SCAN+rVV10": [4.2, 4.29], "RPBE": [3.93, 4.03], "rev-vdW-DF2": [4.35, 4.44]}, "its_change": {"r²SCAN+rVV10": 0.09, "RPBE": 0.1, "rev-vdW-DF2": 0.09}}, "other_structures": {"others_that_r²SCAN+rVV10_relaxed_to_within_0.01_to_0.2_eV_a_cell": 1, "some_with_other_sites_or_bonds (which needn't be the next lowest)": [{"r²SCAN+rVV10_energy_above_this_one_eV_a_cell": 0.16, "added_atoms": "1 H bonded to 3 Mo. Broken bonds of the surface's own: 0."}]}, "structure": {"about": "Relaxed in r²SCAN+rVV10, in Cartesian Å, and without its 32 deepest atoms.", "cell": [[10.891, 0.0, 0.0], [0.0, 8.893, 0.0], [0.0, 0.0, 28.0]], "added": ["H 7.70 4.45 12.16"], "others": ["Mo 6.33 4.45 10.85", "Mo 9.03 4.45 10.80", "Mo 3.65 4.45 10.79", "Mo 0.86 4.45 10.79", "Mo 9.04 0.00 10.78", "Mo 0.87 0.00 10.78", "Mo 3.60 0.00 10.77", "Mo 6.33 8.89 10.77", "Mo 1.80 6.66 9.71", "Mo 1.80 2.23 9.71", "Mo 4.53 6.66 9.71", "Mo 4.53 2.24 9.71", "Mo 9.97 6.67 9.70", "Mo 9.97 2.22 9.70", "Mo 7.24 2.23 9.70", "Mo 7.24 6.66 9.70", "Mo 8.23 4.45 8.42", "Mo 2.79 4.45 8.42", "Mo 2.79 0.00 8.41", "Mo 0.07 4.45 8.41", "Mo 0.06 0.00 8.41", "Mo 5.51 0.00 8.41", "Mo 8.23 0.00 8.41", "Mo 5.48 4.45 8.38", "Mo 6.38 2.23 7.15", "Mo 6.38 6.67 7.15", "Mo 9.10 2.22 7.15", "Mo 9.10 6.67 7.15", "Mo 0.94 2.22 7.15", "Mo 0.94 6.67 7.15", "Mo 3.65 2.22 7.15", "Mo 3.65 6.67 7.15"]}, "notes_on_the_results": {"doubts": ["It's magnetic in r²SCAN+rVV10 (1.4 μB over all atoms) but hardly or not at all in RPBE, so that may be r²SCAN's known excess of magnetism.", "Of the starting surface: It's magnetic in r²SCAN+rVV10 (1.5 μB over all atoms) but hardly or not at all in RPBE, so that may be r²SCAN's known excess of magnetism."]}, "run_times": ["r²SCAN+rVV10 relaxation of the starting surface in our DFT code, with other functionals' single points (64 atoms): 2,673 s on 32 vCPUs (AMD EPYC).", "r²SCAN+rVV10 relaxations of a gas in our DFT code, with other functionals' single points, 3 runs (1 to 2 atoms): 29 to 924 s each on 8 vCPUs (AMD EPYC).", "relaxations with the treatment undone, on the learned potential PET-MAD-S (1.6): 21 s on 32 vCPUs (AMD EPYC 9755).", "r²SCAN+rVV10 relaxations of the surfaces that products leave behind, in our DFT code, with other functionals' single points, 2 runs (63 to 64 atoms): 2,198 to 4,036 s each on 32 vCPUs (AMD EPYC, Intel Xeon).", "basin hopping on the learned potentials PET-MAD-XS and PET-MAD-S (1.6), 2 runs (65 atoms): 568 to 728 s each on 16 vCPUs (AMD EPYC).", "r²SCAN+rVV10 relaxations of a coverage's candidates in our DFT code, with other functionals' single points (65 atoms): 6,747 s on 32 vCPUs (AMD EPYC).", "relaxations with a learned potential, and not DFT (65 atoms): 1 s on one shared H100."]}